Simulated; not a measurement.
{"formula": "CdPtSbO6", "space_group": "P-31c", "property": "plasma frequency and Fermi velocity", "method": {"name": "r²SCAN", "program": "The DFT code and BoltzTraP2 26.3.1", "known_error": "In our tests on 28 metals, its plasma frequencies missed the measured ones by 13% in the median and were mostly too high, most of all in the magnets Fe and FeSn, at 1.7 and 2.6 times the measured."}, "notes": ["BoltzTraP2 interpolated the bands from 315 irreducible k-points. The sums over the Fermi surface are at 300 K, without spin–orbit coupling. The plasma frequency is Drude's, unscreened. All electrons are taken to have one mean free path λ, which isn't calculated. Correlations that make electrons heavier are left out.", "These are the figures of the magnetic order that is given, and can change much with that order.", "The remaining notes are on the crystal's structure and ground state.", "Without a U, r²SCAN can turn an insulating oxide or halide with moments into a metal.", "r²SCAN can give a metal moments that are too large, or that the real one lacks, and can choose the wrong order."], "caution": "The crystal's structure or ground state is in some doubt; see the notes after the results.", "structure": {"cell": {"a": 5.248, "c": 9.483}, "sites": [["Cd", "2b", 0, 0, 0], ["Pt", "2c", "1/3", "2/3", 0.25], ["Sb", "2d", "2/3", "1/3", 0.25], ["O", "12i", 0.0027, 0.3638, 0.1375]], "relaxed_in": "r²SCAN", "starting_structure": "a calculated one from the Alexandria database"}, "values": {"plasma_frequency_eV": 1.24, "rms_fermi_velocity_1e5_m_per_s": 1.39, "resistivity_times_mean_free_path_1e-16_ohm_m2": 47.1, "lowest_plasma_frequency_eV": 1.19, "highest_plasma_frequency_eV": 1.33, "resistivity_times_mean_free_path_along_best_axis_1e-16_ohm_m2": 39.8, "resistivity_times_mean_free_path_along_worst_axis_1e-16_ohm_m2": 51.9, "spin_polarisation_of_current_percent": -99}, "ground_state": {"method": "r²SCAN", "program": "dft", "energy_above_hull_meV_per_atom": 72, "magnetic_order": "ferromagnetic"}, "notes_on_the_results": {"notes": ["The plasma frequency is 1.19 eV in the ab plane and 1.33 along c, with a root mean square of 1.24.", "The resistivity times λ is 51.9 × 10⁻¹⁶ Ω m² in the ab plane and 39.8 along c, with a harmonic mean of 47.1.", "The mean plasma frequency is 0.06 eV for the majority spin and 1.24 eV for the minority spin, which add in squares. In these sums the two spins have 0.00 and 0.38 states per eV and atom. With one relaxation time, the current's spin polarisation is 99%, in favour of the minority spin.", "The remaining notes are on the crystal's structure and ground state.", "The Pt ions lie on a symmetry axis and, by a rough count from the net moment, may have their d level partly filled. Uniform strains that split it led to no clearly lower state, but no run started from a Jahn–Teller distortion that alternates from ion to ion. So r²SCAN could have missed a gap that needs such a distortion, or an order of the orbitals or charges.", "Spin–orbit coupling takes the ground state's density of states at the Fermi level from 0.41 to 0.59 per eV per atom. So large a change may come from a sharp peak, and is then unreliable."]}, "run_times": {"this_property": ["r²SCAN single point with band energies, 5 runs (18 atoms, 600 k-points, spin-polarised): from 28 s (bands at 50 k-points) to 1.7 min (bands at 315 k-points) on 16 vCPUs (Intel Xeon), summing to 4.6 min.", "BoltzTraP2, band interpolation and Boltzmann transport, 3 runs (18 atoms, 10 bands): from 4 s (50 irreducible k-points) to 5 s (126 irreducible k-points) on 4 vCPUs (Intel Xeon), summing to 13 s.", "Together these used 74 vCPU-minutes."]}}